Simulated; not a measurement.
{"formula": "MgCr2O4", "space_group": "Fd-3m", "property": "electric field gradients and quadrupole couplings", "method": {"name": "r²SCAN+U (U = 1 eV on Cr)", "program": "dft", "known_error": "In our tests on 74 crystals, none a known magnet or with a U, 83 quadrupole couplings lay typically 10% from the measured ones, but small ones can be far off, and in four salts with nearly degenerate d orbitals Fe's Mössbauer splittings were mostly 1.6 to 3 times too large."}, "notes": ["The gradients are for atoms at rest. Vzz is the tensor's principal value of largest size. A coupling is the size of eQVzz/h, for the isotope's tabulated quadrupole moment Q (Stone, IAEA, INDC(NDS)-0833, 2021).", "The gradients are those of the magnetic state, whose order, uneven filling of the orbitals or slight distortion can give a site a gradient or an asymmetry that the structure's symmetry forbids. Where it makes a site's atoms differ, the largest is given. An NQR line leaves out the hyperfine field of that order, which would split it.", "The remaining notes are on the crystal's structure and ground state.", "In our tests on oxides, the gap in r²SCAN with a U missed measured ones by 0.5 eV on average, and was about as often too wide as too narrow.", "r²SCAN+U can choose the wrong magnetic order, or give one to a crystal that really has none."], "caution": "Some of these results are doubtful; see the notes after them.", "values": {"sites": {"Mg": {"Vzz_1e21_V_per_m2": 0.124, "asymmetry": 0.99, "isotope": "25Mg", "quadrupole_coupling_size_MHz": 0.599, "highest_NQR_line_MHz": 0.159}, "Cr": {"Vzz_1e21_V_per_m2": -0.86, "asymmetry": 0.29, "isotope": "53Cr", "quadrupole_coupling_size_MHz": 3.12, "highest_NQR_line_MHz": 1.58}, "O": {"Vzz_1e21_V_per_m2": -0.95, "asymmetry": 0.05, "Vzz_axis": "towards a neighbouring Mg", "isotope": "17O", "quadrupole_coupling_size_MHz": 0.586, "highest_NQR_line_MHz": 0.176}}}, "structure": {"origin_choice": 2, "cell": {"a": 8.346}, "sites": [["Mg", "8a", 0.125, 0.125, 0.125], ["Cr", "16d", 0.5, 0.5, 0.5], ["O", "32e", 0.261, 0.261, 0.261]], "relaxed_in": "r²SCAN+U (U = 1 eV on Cr)", "starting_structure": "a measured one from the Crystallography Open Database"}, "ground_state": {"method": "r²SCAN+U", "program": "dft", "energy_above_hull_meV_per_atom": 0, "magnetic_order": "antiferromagnetic"}, "notes_on_the_results": {"notes": ["By Löwdin's projections, O's p orbital along the axis of Vzz holds 1.76 electrons, and the two across it 1.71 each on average. These counts move charge from anions to cations, so they compare only between sites with like neighbours, and to about 0.03 electron. So small an imbalance says little about the gradient.", "Where the asymmetry is near 1, Vzz's sign and axis say little.", "The remaining notes are on the crystal's structure and ground state.", "In its magnetic order, a distortion strains the crystal by up to 0.3% and shifts atoms by up to 0.01 Å, which is averaged out in the structure that is given."]}, "run_times": {"this_property": ["r²SCAN+U single point with electric field gradients (28 atoms, 150 k-points, spin-polarised): 31 s on 16 vCPUs (AMD EPYC).", "r²SCAN+U single point (28 atoms, 150 k-points, spin-polarised): 38 s on 16 vCPUs (AMD EPYC).", "Together these used 18 vCPU-minutes."]}}